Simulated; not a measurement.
{"material": "amorphous Ti₆₁Hf₃₁Pb₈ oxide", "nominal_atomic_percent": {"Hf": 10.62, "O": 65.75, "Pb": 2.74, "Ti": 20.89}, "how_its_cells_were_made": "The learned potential PET-MAD-S 1.6 cooled 6 melts of about 101 atoms (starting temperature 3700 to 4200 K) at 81 to 93 K/ps, with its pressure corrected to DFT's, to 45% of their starting temperature, and then to 300 K in a few ps. VASP, in r²SCAN+rVV10 without spin, then relaxed each glass's atoms and volume at 0 K. Springs kept the hot anions from pairing. So fast a quench leaves more disorder than a real glass has, and the composition may really crystallise or unmix.", "cell": "Number 6 of 6. One cell's values scatter about the glass's.", "atoms_in_the_cell": {"Hf": 11, "O": 67, "Pb": 3, "Ti": 21}, "structure": {"method": "A learned potential's quench, last relaxed in r²SCAN+rVV10 by our DFT code.", "cubic_cell_side_angstrom": 10.742, "positions_angstrom": {"Hf": [[1.32, 7.22, 5.74], [7.48, 8.71, 9.07], [9.88, 6.5, 0.33], [5.59, 9.23, 1.04], [5.15, 4.32, 8.72], [2.94, 9.01, 2.84], [3.07, 4.38, 5.46], [4.4, 0.13, 5.39], [8.31, 4.79, 8.47], [10.67, 9.08, 3.4], [10.15, 4.41, 5.6]], "O": [[10.16, 5.01, 9.58], [7.1, 0.11, 8.85], [2.53, 0.33, 6.42], [8.25, 6.78, 9.73], [0.5, 2.28, 2.59], [6.72, 4.7, 10.05], [0.66, 5.59, 6.97], [2.13, 4.72, 9.33], [8.74, 10.01, 3.2], [5.08, 0.7, 7.21], [3.73, 7.06, 3.08], [9.79, 5.02, 3.68], [8.68, 5.77, 6.58], [4.77, 2.34, 8.94], [6.07, 2.33, 2.98], [5.39, 9.2, 9.53], [5.2, 3.04, 0.78], [3.37, 2.01, 2.63], [6.7, 10.58, 2.18], [6.43, 7.68, 7.55], [1.32, 7.79, 2.27], [5.59, 7.23, 0.27], [1.23, 3.55, 5.49], [3.62, 8.84, 0.89], [0.58, 5.32, 1.25], [2.85, 6.32, 0.4], [8.03, 1.31, 0.58], [3.17, 0.39, 8.86], [3.07, 8.22, 8.67], [4.01, 9.09, 6.52], [5.41, 6.88, 5.49], [3.81, 2.18, 5.51], [1.57, 10.55, 2.94], [10.33, 7.33, 4.59], [9.29, 2.71, 4.9], [0.96, 8.65, 7.11], [1.65, 0.15, 0.31], [0.76, 10.43, 8.67], [9.22, 10.1, 9.97], [4.53, 6.25, 8.79], [6.2, 8.04, 2.82], [3.13, 6.36, 6.34], [7.53, 8.93, 0.44], [7.91, 8.15, 4.86], [9.3, 0.77, 7.49], [0.28, 7.95, 10.33], [4.54, 4.61, 4.14], [4.5, 9.98, 3.57], [6.52, 4.66, 7.42], [3.74, 3.92, 7.28], [8.83, 8.72, 7.57], [10.25, 9.99, 5.3], [6.49, 10.63, 5.15], [5.72, 5.23, 2.06], [2.96, 4.49, 1.98], [1.71, 2.49, 8.08], [10.32, 10.03, 1.46], [9.8, 3.64, 7.47], [9.52, 7.69, 2.16], [2.02, 2.62, 0.23], [7.89, 2.79, 8.87], [8.36, 5.68, 1.54], [1.77, 5.7, 4.27], [7.25, 5.87, 4.21], [5.21, 0.45, 0.3], [10.43, 1.84, 9.83], [1.89, 8.69, 4.57]], "Pb": [[9.14, 3.14, 2.6], [7.58, 1.83, 6.27], [0.78, 1.35, 4.93]], "Ti": [[10.12, 9.84, 7.09], [1.99, 4.52, 0.38], [2.42, 9.73, 7.76], [8.89, 6.58, 3.49], [3.83, 7.44, 10.19], [2.15, 6.16, 2.56], [6.75, 5.86, 0.67], [8.75, 1.29, 9.26], [6.26, 1.65, 1.29], [5.47, 6.32, 3.62], [3.53, 1.98, 7.45], [7.03, 9.52, 3.84], [1.45, 1.42, 9.59], [8.49, 10.31, 1.23], [1.84, 1.41, 1.83], [5.27, 0.34, 9.1], [0.23, 9.71, 10.46], [4.47, 7.41, 7.16], [4.61, 3.44, 2.51], [0.67, 4.33, 8.3], [7.28, 6.9, 6.02]]}}, "density": {"method": "The volume that VASP's r²SCAN+rVV10 gave after the learned potential's quench.", "known_error": "It was 4% from the measured density (root mean square) in 45 oxide glasses and dense films.", "g_per_cm3": 6.25}, "thermal_conductivity": {"method": "Calculated by the harmonic theory of Allen and Feldman, in r²SCAN+rVV10 without spin, by our plane-wave PAW DFT code. That relaxed the cell's atoms again at its volume, to 0.003 eV/Å, and found its force constants by perturbation theory, at 500 eV and Γ. They were interpolated to 4×4×4 wavevectors, with the long-ranged forces of the Born charges. A mode's diffusivity sums its couplings to the others by the heat flux, and we gave that sum's delta function a Gaussian's standard deviation of 1.1 meV, which is four spacings of the lower half of the modes. The modes have Bose–Einstein statistics, and the structure is frozen at every temperature. Anharmonicity, the long free paths of sound waves, any electrons' heat and a film's interfaces are left out.", "known_error": "It usually reads low, and it failed its check on films. For about 55 bulk oxide glasses at room temperature, it gave a median 0.8 of the measured value, and 0.65 to 1.1 for eight in ten. About a quarter of those were measured as diffusivities, which we multiplied by our own heat capacities. For 19 oxide and nitride films the median was 0.8 too, but that range was 0.5 to 1.6, and it predicted the changes between one laboratory's films no better than assuming none. In–Zn and In–Ga–Zn oxides read 0.45 to 0.75, and no oxide of Hf or Zr could be checked. Other temperatures are nearly unchecked, and the cold values can be much lower still, as Si₃N₄'s was at 100 K.", "at_300_k_w_per_m_k": 0.904, "along_x_y_and_z_at_300_k_w_per_m_k": [0.928, 0.899, 0.884], "by_temperature_w_per_m_k": {"100 K": 0.39, "150 K": 0.578, "200 K": 0.722, "250 K": 0.828, "300 K": 0.904, "400 K": 1.0, "500 K": 1.05, "600 K": 1.09}}, "dielectric_response": {"method": "Perturbation theory in r²SCAN+rVV10 by our DFT code, on a shifted 2×2×2 mesh, with the ions' part from the harmonic modes at Γ. One soft mode can dominate that part in a cell.", "known_error": "These weren't themselves checked against measurements. In 356 oxide cells both constants were a median 2% above those of a method in VASP, whose static constant erred by about 25% against measured oxides. That one was 1.6 to 1.8 times too high for five of nine films with much La or Zr, and only 0.4 to 0.6 of the four highest measured constants, those of Nb₂O₅, SrTa₂O₆, LaLuO₃ and a bismuth borate.", "electronic_dielectric_constant": 5.14, "static_dielectric_constant": 26.1, "mean_born_charges_e": {"Hf": 5.35, "O": -2.6, "Pb": 3.29, "Ti": 5.04}}, "run_times": ["r²SCAN+rVV10 relaxation, perturbation theory with a field and Allen–Feldman sums in our DFT code (102 atoms): 666 s on 16 vCPUs (AMD EPYC)."]}